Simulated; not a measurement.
{"formula": "NbV2Ir", "space_group": "P4_2/mmc", "property": "relaxed structure and formation energy", "method": {"name": "r²SCAN", "program": "dft", "known_error": "On alloys and other crystals with few anions or none in our tests, it missed measured formation enthalpies by 0.05 eV per atom and volumes by 1.5% on average. Its competing phases and elements may have used any of our builds. Put on one zero, their energies agreed within 0.13 meV per atom in nine of ten, but about one magnetic run in fifty ended in another state."}, "notes": ["A learned potential took the relaxation's first steps, and DFT finished it. No distortion of lower symmetry was looked for, except any that an order of spins or orbitals brings, so the crystal may be unstable against one.", "The values with spin–orbit coupling rest on a further run, with no atom moved. All the others leave it out.", "The hull is built from a list of measured and predicted phases of these elements, in the same method. Most of those were relaxed by a learned potential and then loosely by DFT, which in a few left the potential's cell as it was.", "In our tests the cohesive energies of 22 transition metals missed by 0.4 eV per atom on average, and a compound carries its elements' errors in proportion.", "The states at the Fermi level are averaged over about 0.1 eV.", "The formation energy is relative to bcc Nb, bcc V and fcc Ir."], "structure": {"cell": {"a": 4.876, "c": 4.966}, "sites": [["Nb", "2e", 0, 0, 0.25], ["V", "4k", 0.254, 0.5, 0.5], ["Ir", "2c", 0, 0.5, 0]], "relaxed_in": "r²SCAN", "before_relaxation": {"source": "a calculated one from the Open Quantum Materials Database", "space_group": "P4_2/mmc", "cell": {"a": 4.874, "c": 5.017}, "sites": [["Nb", "2e", 0, 0, 0.25], ["V", "4k", 0.2532, 0.5, 0.5], ["Ir", "2c", 0, 0.5, 0]]}}, "values": {"formation_energy_eV_per_atom": -0.454, "energy_above_hull_meV_per_atom": 84, "cohesive_energy_eV_per_atom": 6.18, "band_gap_eV": 0.0, "states_at_fermi_level_per_eV_per_atom": 0.56, "unenhanced_sommerfeld_coefficient_mJ_per_K2_per_mol_of_atoms": 1.32, "density_g_per_cm3": 10.89, "volume_Å3_per_atom": 14.76, "magnetic_order": "none", "formation_energy_with_spin_orbit_eV_per_atom": -0.463, "band_gap_with_spin_orbit_eV": 0.0, "states_at_fermi_level_with_spin_orbit_per_eV_per_atom": 0.57, "dimensions_of_bonding": 3, "is_polar": false, "nearest_neighbours_Å": {"V–V": 2.4, "Nb–Nb": 2.48, "V–Ir": 2.72}, "neighbours": {"Nb": "2 Nb at 2.48 Å (180° apart), 4 Ir at 2.74 Å and 8 V at 3.00 Å", "V": "6 V (1 at 2.40, 1 at 2.48 and 4 at 3.01 Å), 4 Ir (2 at 2.72 and 2 at 2.77 Å) and 4 Nb at 3.00 Å", "Ir": "8 V (4 at 2.72 and 4 at 2.77 Å) and 4 Nb at 2.74 Å [icosahedron]"}, "lowest_mixture_of_other_formulas": [{"formula": "V3Ir", "space_group": "Pm-3n", "share_of_atoms": 0.667, "formation_energy_eV_per_atom": -0.563, "structure_is_from": "the Materials Project"}, {"formula": "Nb3Ir", "space_group": "Pm-3n", "share_of_atoms": 0.333, "formation_energy_eV_per_atom": -0.487, "structure_is_from": "the Materials Project"}], "energy_above_that_mixture_meV_per_atom": 84}, "notes_on_the_results": {"notes": ["Another structure of this formula, one built by analogy with a form of Ta₂NbIr, in space group Fm-3m, lies 33 meV per atom above the crystal.", "No lower state came from starting with parallel or opposed spins."]}, "run_times": {"relaxation_and_ground_state": ["The learned potential PET-OMat, first guess at the structure, which DFT may not use (8 atoms): 11 s on 4 vCPUs (AMD EPYC).", "r²SCAN single point, 12 runs: from 10 s (8 atoms, 250 k-points, light settings) to 58 s (16 atoms, 144 k-points, spin-polarised, light settings) on 4 vCPUs (Intel Xeon), summing to 5.6 min.", "r²SCAN relaxation (8 atoms, 320 k-points, 5 steps): 22 s on 4 vCPUs (Intel Xeon).", "r²SCAN single point with band energies (8 atoms, 360 k-points, bands at 193 k-points): 26 s on 4 vCPUs (Intel Xeon).", "r²SCAN single point with density of states (8 atoms, 216 k-points, 1,728-point k-mesh for the density of states): 29 s on 4 vCPUs (Intel Xeon).", "r²SCAN+SOC single point with density of states (8 atoms, 216 k-points, 1,728-point k-mesh for the density of states): 23 s on 16 vCPUs (Intel Xeon).", "Together these used 34 vCPU-minutes."]}}